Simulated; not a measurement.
{"formula": "RbBaFeH6", "space_group": "F-43m", "property": "electric field gradients and quadrupole couplings", "method": {"name": "r²SCAN", "program": "dft", "known_error": "In our tests on 74 crystals, none a known magnet or with a U, 83 quadrupole couplings lay typically 10% from the measured ones, but small ones can be far off, and in four salts with nearly degenerate d orbitals Fe's Mössbauer splittings were mostly 1.6 to 3 times too large."}, "notes": ["The gradients are for atoms at rest. Vzz is the tensor's principal value of largest size. A coupling is the size of eQVzz/h, for the isotope's tabulated quadrupole moment Q (Stone, IAEA, INDC(NDS)-0833, 2021).", "The gradients are those of the magnetic state, whose order, uneven filling of the orbitals or slight distortion can give a site a gradient or an asymmetry that the structure's symmetry forbids. Where it makes a site's atoms differ, the largest is given. An NQR line leaves out the hyperfine field of that order, which would split it.", "Our tests had no ²H.", "The remaining notes are on the crystal's structure and ground state.", "r²SCAN can choose the wrong magnetic order, or give one to a crystal that really has none.", "r²SCAN puts the magnetic metals Cr, Fe and Co too low in energy beside many of their compounds, so this crystal's energy above the hull may be too high."], "caution": "The crystal's structure or ground state is in some doubt; see the notes after the results.", "structure": {"cell": {"a": 8.03}, "sites": [["Rb", "4a", 0, 0, 0], ["Ba", "4b", 0.5, 0.5, 0.5], ["Fe", "4c", 0.25, 0.25, 0.25], ["H", "24g", 0.0503, 0.25, 0.25]], "relaxed_in": "r²SCAN", "starting_structure": "a calculated one, made by putting other elements into a structure from the Materials Project or the Crystallography Open Database and relaxing it with the learned potential PET-OMat"}, "values": {"sites": {"Rb": {"Vzz_1e21_V_per_m2": 0.57, "asymmetry": 0.0, "isotope": "87Rb", "quadrupole_coupling_size_MHz": 1.84, "highest_NQR_line_MHz": 0.921}, "Ba": {"Vzz_1e21_V_per_m2": 2.27, "asymmetry": 0.0, "isotope": "137Ba", "quadrupole_coupling_size_MHz": 12.9, "highest_NQR_line_MHz": 6.47}, "Fe": {"Vzz_1e21_V_per_m2": 12.2, "asymmetry": 0.0}, "H": {"Vzz_1e21_V_per_m2": 0.86, "asymmetry": 0.03, "Vzz_axis": "along ⟨100⟩ (towards a neighbouring Fe)", "isotope": "2H", "quadrupole_coupling_size_MHz": 0.059, "highest_NQR_line_MHz": 0.045}}}, "ground_state": {"method": "r²SCAN", "program": "dft", "energy_above_hull_meV_per_atom": 2, "magnetic_order": "ferromagnetic", "kind_of_order_is_decided_in_this_method": false}, "notes_on_the_results": {"notes": ["Among the atoms of H, Vzz lies along 6 different directions.", "The remaining notes are on the crystal's structure and ground state.", "The magnetic order is undecided, since the lowest states are too close to rank with confidence.", "The gap depends on the order: in r²SCAN and on the same k-points, another state, with opposed spins and no net moment, has a gap that is 0.09 eV wider.", "A distortion to a lower symmetry strains the crystal by up to 0.3% and shifts atoms by up to 0.05 Å, which is averaged out in the structure that is given.", "Without a U, the gap in r²SCAN of a compound with moments on an open d shell can be several times too narrow."]}, "run_times": {"this_property": ["r²SCAN single point with electric field gradients (18 atoms, 196 k-points, spin-polarised): 2.5 min on 4 vCPUs (Intel Xeon)."]}}